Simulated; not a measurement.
{"material": "amorphous Ge₃₇Sb₁₉Se₄₄", "family": "selector and phase-change alloys", "design": {"base": "Se", "second": "Sb", "second_percent": 19, "third": "Ge", "third_percent": 37, "fourth": null, "fourth_percent": 0}, "nominal_atomic_percent": {"Ge": 37.0, "Sb": 19.0, "Se": 44.0}, "method": "One cell of this glass, which learned potentials quenched from the melt and DFT then relaxed. One cell's values scatter about the glass's. The melts were cooled under a load, which was chosen to bring six trial glasses near their measured densities. So fast a quench leaves more disorder than a real glass has, and the composition may really crystallise or unmix. VASP then calculated the cells in r²SCAN+rVV10 at one k-point, without spin. A cell counts as relaxed if no force is over 0.15 eV/Å. A learned potential proposes how the ions follow a strain or a field, and directions in which it slides are pinned. That can leave one cell's modulus a fifth too high. The moduli are Voigt's averages, an upper bound. Neighbours are counted within 0.4 Å of the sum of their covalent radii but not across four-membered rings, and their means are over the atoms. The mean bond length averages each kind of bond's median. The formation energy is from the elements' crystals and molecules, whose runs had their own cutoff and k-meshes, with no correction. The electrons' responses are plain r²SCAN's. The spectrum is of independent electrons on a finer mesh, with the empty bands raised by HSE06's shift. Tauc's line is fitted where α is 100,000 to 400,000 per cm. The index is at 1550 nm, from that spectrum alone. The index leaves out the defects' absorption, below the Tauc gap or under 0.25 eV in r²SCAN. A nearly gapless cell's index can be a fifth from the others'.", "check_against_measurements": {"summary": "Against measurements on chalcogenide films and glasses, this method's mean error, and its root-mean-square error in a change, were: density 3% low and 4% (32 cases, and 1 with no value); Young's modulus 14% low and 20% (32 cases); index 7% high and 11% (18 cases); dielectric constant κ 4% high and 24% (8 cases, and 2 with no value); Tauc gap 22% low and 29% (27 cases). Over amorphous materials of all sorts, they were 1% high and 2% for 50 bond lengths, and 1% high and 13% for 53 coordination numbers. Between like materials the Tauc gap did no better than predicting no change. There were too few cases to judge dielectric constant κ. No formation energy or thermal conductivity was compared.", "properties": {"density": {"bar": "met", "least_change_taken_as_resolved": "10%"}, "Young's modulus": {"bar": "missed, with an error in a change of 20%, against a bar of 13% and 44% for predicting no change", "least_change_taken_as_resolved": "22%"}, "refractive index": {"bar": "missed, with an error in a change of 11%, against a bar of 3.5% and 22% for predicting no change", "least_change_taken_as_resolved": "13%"}, "mean bond length": {"bar": "missed, with an error in a change of 2.7% among films, against a bar of 2% and 22% for predicting no change", "least_change_taken_as_resolved": "4%"}, "mean coordination number": {"bar": "missed, with an error in a change of 13% (15% among films), against a bar of 10% and 69% for predicting no change", "least_change_taken_as_resolved": "17%"}}, "failed": {"Tauc gap, between like materials": "an error in a change of 29%, against a bar of 9% and 24% for predicting no change"}}, "atoms_in_the_cell": {"Ge": 38, "Sb": 20, "Se": 45}, "density_g_per_cm3": 4.946, "youngs_modulus_gpa": 26.481, "mean_coordination": 2.913, "mean_bond_length_angstrom": 2.544, "formation_energy_ev_per_atom": -0.077, "static_dielectric_constant": 20.085, "refractive_index": 3.745, "tauc_gap_ev": 0.813, "bulk_modulus_gpa": 19.519, "shear_modulus_gpa": 10.394, "electronic_dielectric_constant": 11.902, "hse06_gap_between_levels_at_gamma_ev": 1.026, "failures": [], "structure_from_the_learned_potential": {"cubic_cell_side_angstrom": 14.271, "positions_angstrom": {"Ge": [[5.977, 12.659, 13.231], [5.075, 11.594, 4.558], [2.325, 12.722, 11.207], [10.82, 1.242, 7.21], [9.081, 4.11, 13.533], [10.597, 3.353, 4.073], [1.273, 5.124, 4.294], [10.259, 8.602, 6.831], [8.261, 8.378, 0.155], [5.906, 8.017, 5.443], [9.355, 3.482, 11.029], [7.051, 7.664, 8.776], [0.457, 9.369, 13.172], [11.7, 7.989, 10.94], [12.187, 0.457, 11.328], [3.577, 1.664, 12.974], [7.266, 0.432, 7.381], [3.794, 9.998, 2.808], [9.805, 0.218, 5.206], [11.884, 11.289, 5.595], [10.845, 4.607, 8.367], [0.732, 1.801, 9.377], [0.585, 8.735, 9.752], [7.593, 9.477, 12.298], [9.336, 8.693, 10.698], [2.603, 0.868, 10.793], [1.077, 3.522, 1.191], [4.481, 2.873, 1.512], [10.42, 6.125, 6.365], [4.419, 11.425, 11.748], [5.957, 5.131, 12.203], [11.868, 6.98, 13.198], [0.546, 9.205, 4.217], [4.159, 1.113, 8.984], [1.737, 13.25, 3.917], [9.407, 0.628, 14.099], [5.62, 12.754, 1.424], [4.27, 2.928, 5.67]], "Sb": [[4.932, 8.711, 11.951], [4.425, 3.668, 8.276], [10.718, 8.5, 2.982], [12.88, 6.446, 9.101], [1.668, 0.175, 0.233], [3.59, 11.25, 7.771], [6.39, 0.049, 9.872], [1.596, 2.737, 5.491], [11.94, 13.607, 8.697], [3.352, 4.161, 12.179], [0.303, 7.08, 5.946], [5.533, 4.205, 3.763], [6.042, 7.308, 1.28], [12.293, 0.426, 2.16], [3.5, 6.13, 3.173], [5.469, 0.55, 5.372], [0.045, 5.013, 11.157], [1.554, 3.996, 8.125], [6.248, 1.055, 13.153], [3.195, 14.017, 6.935]], "Se": [[13.137, 8.22, 0.43], [7.052, 6.399, 6.82], [6.108, 0.87, 1.577], [7.194, 8.035, 3.464], [12.735, 10.192, 3.398], [6.901, 3.388, 10.661], [1.718, 8.921, 2.166], [6.821, 4.22, 0.066], [3.618, 7.49, 5.446], [8.616, 9.606, 8.517], [12.955, 2.622, 10.261], [13.895, 4.741, 2.573], [1.51, 11.338, 9.415], [3.243, 12.293, 1.895], [8.429, 6.51, 10.318], [12.58, 4.755, 13.092], [11.515, 13.555, 0.021], [14.258, 12.937, 2.127], [9.61, 10.044, 1.168], [1.306, 11.187, 5.345], [0.556, 12.713, 12.743], [13.087, 9.921, 11.181], [6.233, 10.199, 6.281], [4.85, 8.163, 9.359], [10.624, 13.115, 3.463], [1.465, 7.487, 11.74], [12.303, 9.536, 7.45], [9.75, 1.046, 11.577], [2.508, 5.174, 0.194], [8.575, 12.905, 6.538], [8.107, 11.788, 12.648], [8.755, 2.242, 7.949], [12.307, 6.506, 4.878], [8.528, 1.931, 4.233], [4.926, 9.574, 0.67], [5.577, 11.766, 9.616], [12.004, 3.211, 6.556], [9.627, 10.016, 4.965], [2.343, 1.969, 2.533], [9.806, 6.423, 0.122], [10.256, 2.799, 0.833], [14.186, 2.068, 13.994], [9.218, 5.372, 4.471], [0.001, 0.082, 7.865], [6.969, 11.772, 3.061]]}}, "structure_relaxed_by_dft": {"cubic_cell_side_angstrom": 14.322, "positions_angstrom": {"Ge": [[5.959, 12.71, 13.268], [5.087, 11.586, 4.531], [2.301, 12.747, 11.199], [10.823, 1.28, 7.282], [9.196, 4.154, 13.714], [10.602, 3.343, 4.023], [1.244, 5.2, 4.29], [10.336, 8.619, 6.883], [8.285, 8.38, 0.172], [5.914, 8.055, 5.469], [9.442, 3.568, 11.211], [7.133, 7.7, 8.785], [0.569, 9.399, 13.033], [11.792, 8.021, 10.955], [12.251, 0.571, 11.484], [3.523, 1.629, 12.916], [7.246, 0.498, 7.401], [3.807, 9.956, 2.811], [9.81, 0.218, 5.287], [12.007, 11.337, 5.524], [10.87, 4.585, 8.366], [0.632, 1.732, 9.359], [0.579, 8.655, 9.595], [7.65, 9.512, 12.357], [9.404, 8.688, 10.752], [2.526, 0.846, 10.768], [1.069, 3.541, 1.156], [4.457, 3.047, 1.534], [10.492, 6.136, 6.371], [4.425, 11.501, 11.752], [6.075, 5.155, 12.481], [11.986, 7.051, 13.23], [0.502, 9.268, 4.25], [4.096, 1.105, 8.965], [1.784, 13.276, 3.854], [9.494, 0.761, 0.033], [5.518, 12.819, 1.399], [4.211, 2.953, 5.706]], "Sb": [[4.98, 8.812, 11.957], [4.36, 3.688, 8.33], [10.692, 8.521, 3.066], [12.913, 6.411, 9.142], [1.711, 0.182, 0.156], [3.636, 11.255, 7.794], [6.35, 0.124, 9.911], [1.511, 2.779, 5.46], [11.853, 13.735, 8.908], [3.48, 4.198, 12.234], [0.234, 7.165, 5.982], [5.537, 4.223, 3.826], [6.081, 7.197, 1.338], [12.404, 0.378, 2.286], [3.561, 6.167, 3.227], [5.464, 0.575, 5.349], [0.069, 4.915, 11.152], [1.507, 3.947, 8.126], [6.193, 1.066, 13.138], [3.232, 13.997, 6.915]], "Se": [[13.275, 8.397, 0.311], [7.13, 6.453, 6.807], [5.966, 0.87, 1.551], [7.137, 8.238, 3.454], [12.758, 10.21, 3.298], [6.983, 3.498, 10.82], [1.706, 8.856, 2.256], [6.98, 4.12, 0.289], [3.639, 7.471, 5.554], [8.686, 9.659, 8.585], [12.917, 2.669, 10.211], [13.944, 4.788, 2.528], [1.55, 11.314, 9.428], [3.19, 12.206, 1.827], [8.518, 6.491, 10.294], [12.677, 4.811, 13.135], [11.531, 13.627, 0.156], [14.307, 12.94, 2.157], [9.62, 10.061, 1.223], [1.337, 11.231, 5.346], [0.57, 12.727, 12.786], [13.211, 9.952, 11.102], [6.302, 10.241, 6.28], [4.937, 8.285, 9.348], [10.703, 13.115, 3.618], [1.515, 7.46, 11.589], [12.423, 9.512, 7.446], [9.778, 1.118, 11.771], [2.55, 5.194, 0.207], [8.545, 12.972, 6.616], [8.109, 11.839, 12.721], [8.743, 2.328, 7.979], [12.348, 6.511, 4.843], [8.538, 1.84, 4.172], [4.759, 9.347, 0.629], [5.627, 11.869, 9.609], [12.079, 3.214, 6.577], [9.711, 10.096, 5.031], [2.356, 2.025, 2.524], [9.911, 6.51, 0.145], [10.537, 2.929, 0.929], [14.223, 2.056, 14.029], [9.255, 5.384, 4.47], [14.197, 14.244, 7.959], [6.925, 11.799, 2.968]]}}, "run_times": ["melt and quench on a learned NEP in LAMMPS, and an anneal on PET-MAD-S 1.6, 6 runs (97 to 103 atoms): 877 to 1,572 s each on 4 vCPUs (AMD EPYC, Intel Xeon).", "r²SCAN+rVV10 relaxation in VASP, 6 runs (97 to 103 atoms): 334 to 1,064 s each on 16 vCPUs (AMD EPYC, Intel Xeon).", "r²SCAN response to a field in VASP, 4 runs (97 to 103 atoms): 1,670 to 3,244 s each on 16 vCPUs (AMD EPYC, Intel Xeon).", "r²SCAN+rVV10 elastic constants in VASP, 6 runs (97 to 103 atoms): 780 to 2,370 s each on 16 vCPUs (AMD EPYC, Intel Xeon).", "HSE06 levels in VASP, 4 runs (97 to 103 atoms): 118 to 219 s each on 16 vCPUs (AMD EPYC, Intel Xeon).", "r²SCAN optical spectrum in VASP, 4 runs (97 to 103 atoms): 357 to 563 s each on 16 vCPUs (Intel Xeon).", "r²SCAN+rVV10 force constants in VASP, 3 runs (97 to 103 atoms): 620 to 695 s each on 16 vCPUs (AMD EPYC, Intel Xeon)."]}